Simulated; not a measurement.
{"formula": "Zr2TiV", "space_group": "Fm-3m", "property": "plasma frequency and Fermi velocity", "method": {"name": "r²SCAN", "program": "The DFT code and BoltzTraP2 26.3.1", "known_error": "In our tests on 28 metals, its plasma frequencies missed the measured ones by 13% in the median and were mostly too high, most of all in the magnets Fe and FeSn, at 1.7 and 2.6 times the measured."}, "notes": ["BoltzTraP2 interpolated the bands from 220 irreducible k-points. The sums over the Fermi surface are at 300 K, without spin–orbit coupling. The plasma frequency is Drude's, unscreened. All electrons are taken to have one mean free path λ, which isn't calculated. Correlations that make electrons heavier are left out.", "These are the figures of the magnetic order that is given, and can change much with that order.", "The remaining notes are on the crystal's structure and ground state.", "r²SCAN can give a metal moments that are too large, or that the real one lacks, and can choose the wrong order."], "structure": {"cell": {"a": 6.855}, "sites": [["Zr", "8c", 0.25, 0.25, 0.25], ["Ti", "4a", 0, 0, 0], ["V", "4b", 0.5, 0.5, 0.5]], "relaxed_in": "r²SCAN", "starting_structure": "a calculated one from the Alexandria database"}, "values": {"plasma_frequency_eV": 4.03, "rms_fermi_velocity_1e5_m_per_s": 4.23, "resistivity_times_mean_free_path_1e-16_ohm_m2": 13.4, "spin_polarisation_of_current_percent": -5}, "ground_state": {"method": "r²SCAN", "program": "dft", "energy_above_hull_meV_per_atom": 0, "magnetic_order": "ferrimagnetic"}, "notes_on_the_results": {"notes": ["The mean plasma frequency is 2.78 eV for the majority spin and 2.92 eV for the minority spin, which add in squares. In these sums the two spins have 0.22 and 0.48 states per eV and atom, with root-mean-square velocities of 5.22 and 3.70 × 10⁵ m/s. With one relaxation time, the current's spin polarisation is 5%, in favour of the minority spin."]}, "run_times": {"this_property": ["r²SCAN single point with band energies, 3 runs (4 atoms, 14×14×14 k-mesh, spin-polarised): from 16 s (bands at 45 k-points) to 19 s (bands at 220 k-points) on 4 vCPUs, summing to 52 s.", "r²SCAN single point with band energies, 2 runs (4 atoms, 14×14×14 k-mesh, bands at 320 k-points, spin-polarised): 9 s each on 16 vCPUs (AMD EPYC).", "BoltzTraP2, band interpolation and Boltzmann transport, 3 runs (4 atoms): from 9 s (11 bands, 45 irreducible k-points) to 11 s (9 bands, 104 irreducible k-points) on 4 vCPUs (AMD EPYC), summing to 29 s.", "Together these used 10 vCPU-minutes."]}}